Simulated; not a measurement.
{"formula": "ScPdB4", "space_group": "Pbam", "property": "relaxed structure and formation energy", "method": {"name": "r²SCAN", "program": "dft", "known_error": "On alloys and other crystals with few anions or none in our tests, it missed measured formation enthalpies by 0.05 eV per atom and volumes by 1.5% on average. Its competing phases and elements may have used any of our builds. Put on one zero, their energies agreed within 0.13 meV per atom in nine of ten, but about one magnetic run in fifty ended in another state."}, "notes": ["A learned potential took the relaxation's first steps, and DFT finished it. No distortion of lower symmetry was looked for, except any that an order of spins or orbitals brings, so the crystal may be unstable against one.", "The hull is built from a list of measured and predicted phases of these elements, in the same method. Most of those were relaxed by a learned potential and then loosely by DFT, which in a few left the potential's cell as it was.", "In our tests the cohesive energies of 22 transition metals missed by 0.4 eV per atom on average, and a compound carries its elements' errors in proportion.", "The states at the Fermi level are averaged over about 0.1 eV.", "A label such as B1 counts that element's sites, in the structure's order.", "Our list of phases has no other structure of this formula, so none was compared."], "structure": {"cell": {"a": 5.876, "b": 11.4, "c": 3.488}, "sites": [["Sc", "4g", 0.1276, 0.1489, 0], ["Pd", "4g", 0.139, 0.4047, 0], ["B", "4h", 0.0254, 0.6948, 0.5], ["B", "4h", 0.1191, 0.5505, 0.5], ["B", "4h", 0.132, 0.969, 0.5], ["B", "4h", 0.2019, 0.8131, 0.5]], "relaxed_in": "r²SCAN", "before_relaxation": {"source": "a calculated one from the Alexandria database", "space_group": "Pbam", "cell": {"a": 5.889, "b": 11.423, "c": 3.511}, "sites": [["Sc", "4g", 0.1287, 0.1497, 0], ["Pd", "4g", 0.1413, 0.4054, 0], ["B", "4h", 0.0227, 0.6951, 0.5], ["B", "4h", 0.1186, 0.5507, 0.5], ["B", "4h", 0.1318, 0.969, 0.5], ["B", "4h", 0.2018, 0.8128, 0.5]]}}, "values": {"formation_energy_eV_per_atom": -0.444, "energy_above_hull_meV_per_atom": 83, "cohesive_energy_eV_per_atom": 5.93, "band_gap_eV": 0.0, "states_at_fermi_level_per_eV_per_atom": 0.32, "unenhanced_sommerfeld_coefficient_mJ_per_K2_per_mol_of_atoms": 0.75, "density_g_per_cm3": 5.53, "volume_Å3_per_atom": 9.74, "magnetic_order": "none", "dimensions_of_bonding": 3, "is_polar": false, "nearest_neighbours_Å": {"B–B": 1.7, "Pd–B": 2.24, "Sc–B": 2.55}, "neighbours": {"Sc": "14 B at 2.55 to 2.75 Å, 4 Pd at 2.92 to 3.10 Å and 2 Sc at 3.49 Å", "Pd": "10 B at 2.24 to 2.41 Å, 1 Pd at 2.72 Å and 4 Sc at 2.92 to 3.10 Å", "B1": "3 B (1 at 1.70, 1 at 1.73 and 1 at 1.90 Å), 2 Pd at 2.29 Å and 4 Sc (2 at 2.65 and 2 at 2.73 Å)", "B2": "3 B (2 at 1.73 and 1 at 1.81 Å), 4 Pd (2 at 2.37 and 2 at 2.41 Å) and 2 Sc at 2.55 Å", "B3": "3 B (1 at 1.70, 1 at 1.73 and 1 at 1.82 Å), 2 Pd at 2.32 Å and 4 Sc (2 at 2.68 and 2 at 2.69 Å)", "B4": "3 B (1 at 1.70, 1 at 1.82 and 1 at 1.90 Å), 2 Pd at 2.24 Å and 4 Sc (2 at 2.64 and 2 at 2.75 Å)"}, "lowest_mixture_of_other_formulas": [{"formula": "ScB2", "space_group": "P6/mmm", "share_of_atoms": 0.425, "formation_energy_eV_per_atom": -0.903, "structure_is_from": "the Materials Project"}, {"formula": "ScB12", "space_group": "Fm-3m", "share_of_atoms": 0.325, "formation_energy_eV_per_atom": -0.227, "structure_is_from": "the Materials Project"}, {"formula": "Pd2B", "space_group": "Pnnm", "share_of_atoms": 0.25, "formation_energy_eV_per_atom": -0.277, "structure_is_from": "the Materials Project"}], "energy_above_that_mixture_meV_per_atom": 83}, "notes_on_the_results": {"notes": ["The formation energy is relative to hcp Sc (ferromagnetic in r²SCAN, unlike the real metal; the moments lower that metal by about 40 meV per Sc atom), fcc Pd (ferromagnetic in r²SCAN, unlike the real metal; the moments lower that metal by about 10 meV per Pd atom) and α-rhombohedral B.", "The relaxed crystal is itself among the listed phases, one built by analogy with a form of ScNiB₄.", "No lower state came from starting with parallel or opposed spins."]}, "run_times": {"relaxation_and_ground_state": ["The learned potential PET-MAD, first guess at the structure, which DFT may not use (24 atoms): 16 s on 4 vCPUs (AMD EPYC).", "r²SCAN single point, 3 runs (24 atoms): from 8 s (150 k-points, light settings) to 26 s (48 k-points, spin-polarised) on 4 vCPUs, summing to 44 s.", "r²SCAN single point, 9 runs: from 7 s (24 atoms, 360 k-points) to 20 s (48 atoms, 72 k-points, spin-polarised, light settings) on 16 vCPUs, summing to 1.9 min.", "r²SCAN relaxation (24 atoms, 160 k-points, 6 steps): 18 s on 16 vCPUs (Intel Xeon).", "r²SCAN single point with band energies (24 atoms, 210 k-points, bands at 179 k-points): 24 s on 16 vCPUs (Intel Xeon).", "Together these used 45 vCPU-minutes."]}}